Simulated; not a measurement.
{"subject": "Diffusion of Ca along the coincidence interface of Cu(111) with N-terminated TiN(111)", "series": ["Solutes and the host's own atoms diffusing along the coincidence interface of Cu(111) with N-terminated TiN(111), in which the moving element changes", "Diffusion of Ca along interfaces of Cu (fcc), in which the liner or cap changes"], "method": "Plane-wave PAW r²SCAN, at a cutoff of 510 eV, with no spin–orbit coupling, zero-point energy, tunnelling or entropy. The periodic cell has 147 sites and one defect, 8.8 Å from its images. Its size is fixed, as are the atoms at its second interface, 14.0 Å away through the Cu and 8.9 Å on the other side. The perfect crystal's cell has 108 sites, and meshes that are about as dense. A learned potential proposed the defect's forms and the hops between them, some of several atoms at once, from 4.5 Å into the Cu, where heights are negative, to 1.0 Å beyond the interface. The guest wasn't tried on the sites of the TiN or inside that, where it may lie lower. An optimiser of ours then relaxed on r²SCAN's forces the forms that might be lowest, and the forms and saddles of the lowest routes, aiming at 0.03 eV/Å, on 6 k-points and with a Gaussian smearing of 0.25 eV. Those runs had no spin. Hops in which atoms pass from site to site in a ring round the cell were left out. Each relaxed hop was traced from end to end, in steps that move no atom by more than about 1 Å, so a short one may have no points but its ends and its top. No frequencies were calculated. Each energy is a single point on 36 k-points, with a search for lower electronic states, extrapolated from a smearing of 0.15 eV. There the program solves a few k-points and interpolates to the rest, and the search's trials take a coarser mesh. The other methods are such single points on r²SCAN's deciding structures, on 36 k-points, scaled to their own volume of Cu: PBEsol (480 eV, lengths × 0.9964) and RPBE (480 eV, lengths × 1.0269). Lengths, charges and moments are r²SCAN's. A route is a chain of hops that carries Ca on without end, at least partly along the named direction, and its migration barrier is its highest point over that defect's lowest form. A guest and its vacancy or extra atom travel together, within about half the cell's width, so routes on which they part are left out. Each activation energy counts from the lowest state in its own cell, so where the interface binds the mover it can have a higher one than the crystal and still carry more. An activation energy adds the cost of forming that defect from the lowest state of Ca in the same cell, with the host's atoms taken from or given to the perfect crystal.", "known_errors": "In random cases without a gap, a second search, twice as hard and on another potential, changed the easiest direction's value by 0.03 eV on average (2% of the mean value), and by over 0.1 eV in 4 of 32, and the other direction's by 0.02 eV on average (1% of the mean value), and by over 0.1 eV in 3 of 32. In tests, mostly of metals' grain boundaries, a new search in a cell of about twice the area changed the easiest direction's value by 0.15 eV on average (8% of the mean value), and by over 0.1 eV in 7 of 12, and the other direction's by 0.13 eV on average (6% of the mean value), and by over 0.1 eV in 3 of 11. One ordered boundary or interface at 0 K isn't a real one, which is more disordered and has many routes.", "lab_check": "This sort missed its lab check, of activation energies along wires' interfaces. Differences between liners or caps were off by 0.39 eV, or 128% of their measured size. Real liners and caps are often amorphous, and ours are crystals.", "clean_interface": {"method": "r²SCAN", "surface_cells_of_wire_and_partner": [4, 3], "angle_between_their_shortest_lattice_vectors_deg": 30.0, "wire_strain_percent": 0, "partner_principal_strains_percent": [-2.4, -2.4], "wire_thickness_A": 14.0, "partner_thickness_A": 8.9, "wire_atoms_in_a_full_layer": 12, "wire_atoms_added_at_the_interface": 0, "wires_outer_layers": [{"atoms": 12, "spacing_from_the_partners_first_layer_A": 1.69}], "pairs_across_the_interface": {"Cu-N": {"shortest_A": 1.9, "within_2.44_A": {"pairs_per_nm2": 31.6, "mean_A": 2.13}}, "Cu-Ti": {"shortest_A": 2.81, "within_3.5_A": {"pairs_per_nm2": 27.1, "mean_A": 3.06}}}, "work_of_separation_J_m2": 2.07, "work_of_parting_one_layer_within_the_wire_J_m2": 3.47, "found_by": "learned potentials' searches over translations and the number of the wire's atoms, with the lowest forms relaxed in r²SCAN. The orientation and termination were chosen, and the interface was kept sharp."}, "doubts": ["Some of these results are doubtful; see the notes after them."], "in_the_perfect_crystal": [{"defect": "Ca on a site", "searched": {"PET-MAD": {"starts": 5, "forms": 1}, "r²SCAN": {"forms": 1}}, "forms": [{"form": "A", "Ca": {"neighbours_A": {"Cu": [2.67, 2.67, 2.67, 2.67, 2.67, 2.67, 2.67, 2.67, 2.67, 2.67, 2.67, 2.67]}, "next_atom_beyond_those_A": 3.55, "Voronoi_volume_A3": 13.4, "from_the_nearest_Cu_site_A": 0.0, "Bader_charge_e": 1.2}, "over_the_lowest_form_eV": {"r²SCAN": 0.0}}], "lowest_form_over_the_lowest_state_of_Ca_here_eV": {"r²SCAN": 0.0, "PBEsol": 0.0, "RPBE": 0.0}}, {"defect": "Ca in place of Cu, with one Cu vacancy", "searched": {"PET-MAD": {"starts": 20, "forms": 6, "paths": 11}, "r²SCAN": {"forms": 2, "paths": 1}}, "forms": [{"form": "A", "Ca": {"neighbours_A": {"Cu": [2.53, 2.53, 2.53, 2.53, 2.85, 2.85, 2.86, 2.87]}, "next_atom_beyond_those_A": 3.28, "Voronoi_volume_A3": 16.3, "from_the_nearest_Cu_site_A": 1.24, "Bader_charge_e": 1.28}, "emptiest_Cu_site_before_it_was_emptied": {"neighbours_A": {"Cu": [2.53, 2.53, 2.53, 2.53, 2.53, 2.53, 2.53, 2.53, 2.53, 2.53, 2.53, 2.53]}, "next_atom_beyond_those_A": 3.58, "Voronoi_volume_A3": 11.4}, "nearest_atom_to_that_site_now_A": 1.29, "Ca_to_that_A": 1.29, "over_the_lowest_form_eV": {"r²SCAN": 0.0}}, {"form": "B", "Ca": {"neighbours_A": {"Cu": [2.66, 2.66, 2.66, 2.67, 2.67, 2.67, 2.67, 2.68, 2.68, 2.68, 2.68, 2.68]}, "next_atom_beyond_those_A": 3.53, "Voronoi_volume_A3": 13.5, "from_the_nearest_Cu_site_A": 0.03, "Bader_charge_e": 1.2}, "emptiest_Cu_site_before_it_was_emptied": {"neighbours_A": {"Cu": [2.53, 2.53, 2.53, 2.53, 2.53, 2.53, 2.53, 2.53, 2.53, 2.53, 2.53, 2.53]}, "next_atom_beyond_those_A": 3.58, "Voronoi_volume_A3": 11.4}, "nearest_atom_to_that_site_now_A": 2.38, "Ca_to_that_A": 4.35, "over_the_lowest_form_eV": {"r²SCAN": 0.7}}], "lowest_form_over_the_lowest_state_of_Ca_here_eV": {"r²SCAN": 0.42, "PBEsol": 0.54, "RPBE": 0.36}, "main_hops": [{"hop": 1, "between_forms": ["A", "B"], "atoms_that_move_A": [["Cu", 2.35], ["Ca", 1.22]], "Ca_at_the_top": {"neighbours_A": {"Cu": [2.6, 2.61, 2.61, 2.63, 2.68, 2.69, 2.77, 2.78, 2.78, 2.79, 2.86, 2.87]}, "next_atom_beyond_those_A": 3.29, "Voronoi_volume_A3": 14.2, "Bader_charge_e": 1.23}, "top_over_its_two_ends_eV": {"r²SCAN": [0.94, 0.23]}, "top_over_the_lowest_form_eV": {"r²SCAN": 0.94}}], "lowest_route_in_any_direction": {"hops_in_a_repeat": 4, "repeat_A": 2.53, "highest_hop": 1, "migration_barrier_eV": {"r²SCAN": 0.94, "PBEsol": 0.94, "RPBE": 0.8}}}, {"defect": "Ca as an interstitial, or on a site beside an interstitial Cu atom", "not_calculated": "The learned potential put this defect's forms, and any routes that it found, over 1 eV above another's."}], "at_the_interface": [{"defect": "Ca on a site", "searched": {"PET-MAD": {"starts": 20, "forms": 4}, "r²SCAN": {"forms": 1}}, "forms": [{"form": "A", "Ca": {"height_A": -0.66, "neighbours_A": {"N": [2.24, 2.25, 2.4], "Cu": [2.57, 2.63, 2.65, 2.66, 2.69, 2.74, 2.77, 2.79]}, "next_atom_beyond_those_A": 2.86, "Voronoi_volume_A3": 12.2, "from_the_nearest_Cu_site_A": 0.63, "Bader_charge_e": 1.27}, "over_the_lowest_form_eV": {"r²SCAN": 0.0}}], "lowest_form_over_the_lowest_state_of_Ca_here_eV": {"r²SCAN": 0.34, "PBEsol": 0.16, "RPBE": 0.34}}, {"defect": "Ca in place of Cu, with one Cu vacancy", "searched": {"PET-MAD": {"starts": 96, "forms": 51, "paths": 72}, "r²SCAN": {"forms": 8, "paths": 7}}, "forms": [{"form": "A", "Ca": {"height_A": -0.69, "neighbours_A": {"N": [2.23, 2.32, 2.37], "Cu": [2.52, 2.62, 2.67, 2.83]}, "next_atom_beyond_those_A": 2.85, "Voronoi_volume_A3": 14.0, "from_the_nearest_Cu_site_A": 0.7, "Bader_charge_e": 1.33}, "emptiest_Cu_site_before_it_was_emptied": {"height_A": -0.81, "neighbours_A": {"N": [2.17, 2.18]}, "next_atom_beyond_those_A": 2.51, "Voronoi_volume_A3": 10.9}, "nearest_atom_to_that_site_now_A": 2.15, "Ca_to_that_A": 2.15, "over_the_lowest_form_eV": {"r²SCAN": 0.0}}, {"form": "B", "Ca": {"height_A": -0.69, "neighbours_A": {"N": [2.22, 2.31, 2.39], "Cu": [2.51, 2.59, 2.72, 2.72]}, "next_atom_beyond_those_A": 2.83, "Voronoi_volume_A3": 13.8, "from_the_nearest_Cu_site_A": 0.68, "Bader_charge_e": 1.32}, "emptiest_Cu_site_before_it_was_emptied": {"height_A": -0.81, "neighbours_A": {"N": [2.17, 2.18]}, "next_atom_beyond_those_A": 2.51, "Voronoi_volume_A3": 10.9}, "nearest_atom_to_that_site_now_A": 2.17, "Ca_to_that_A": 2.17, "over_the_lowest_form_eV": {"r²SCAN": 0.06}}, {"form": "C", "Ca": {"height_A": -0.76, "neighbours_A": {"N": [2.21, 2.39, 2.49], "Cu": [2.51, 2.62, 2.62, 2.81, 2.88, 2.9, 2.9, 2.98], "Ti": [2.83]}, "next_atom_beyond_those_A": 3.29, "Voronoi_volume_A3": 14.2, "from_the_nearest_Cu_site_A": 0.61, "Bader_charge_e": 1.35}, "emptiest_Cu_site_before_it_was_emptied": {"height_A": -0.81, "neighbours_A": {"N": [2.17, 2.18]}, "next_atom_beyond_those_A": 2.51, "Voronoi_volume_A3": 10.9}, "nearest_atom_to_that_site_now_A": 2.09, "Ca_to_that_A": 2.09, "over_the_lowest_form_eV": {"r²SCAN": 0.41}}], "lowest_form_over_the_lowest_state_of_Ca_here_eV": {"r²SCAN": 0.0, "PBEsol": 0.0, "RPBE": 0.0}, "main_hops": [{"hop": 1, "between_forms": ["B", "one that isn't listed"], "atoms_that_move_A": [["Cu", 2.19], ["Ca", 1.15]], "Ca_at_the_top": {"height_A": -0.72, "neighbours_A": {"N": [2.22, 2.26]}, "next_atom_beyond_those_A": 2.5, "Voronoi_volume_A3": 13.3, "Bader_charge_e": 1.31}, "top_over_the_lowest_form_eV": {"r²SCAN": 0.98}}, {"hop": 2, "between_forms": ["A", "C"], "atoms_that_move_A": [["Cu", 2.23], ["Ca", 1.25], ["Cu", 0.87]], "Ca_at_the_top": {"height_A": -0.71, "neighbours_A": {"N": [2.23, 2.31, 2.41], "Cu": [2.52, 2.65, 2.69, 2.71, 2.77]}, "next_atom_beyond_those_A": 2.92, "Voronoi_volume_A3": 13.4, "Bader_charge_e": 1.32}, "top": "A saddle that converged only to 0.10 eV/Å.", "top_over_its_two_ends_eV": {"r²SCAN": [1.06, 0.65]}, "top_over_the_lowest_form_eV": {"r²SCAN": 1.06}}], "lowest_route_along_[-101]": {"hops_in_a_repeat": 10, "repeat_A": {"[-101]": 5.06, "[1-21]": 0.0}, "highest_hop": 2, "migration_barrier_eV": {"r²SCAN": 1.06, "PBEsol": 1.1, "RPBE": 0.93}}, "lowest_route_along_[1-21]": {"hops_in_a_repeat": 10, "repeat_A": {"[-101]": 2.53, "[1-21]": 4.38}, "highest_hop": 2, "migration_barrier_eV": {"r²SCAN": 1.06, "PBEsol": 1.1, "RPBE": 0.93}}}, {"defect": "Ca as an interstitial, or on a site beside an interstitial Cu atom", "not_calculated": "The learned potential put this defect's forms, and any routes that it found, over 1 eV above another's."}], "result": {"in the perfect crystal": {"carried_in_r²SCAN_by": "Ca in place of Cu, with one Cu vacancy", "activation_energy_eV": {"r²SCAN": 1.35, "PBEsol": 1.47, "RPBE": 1.16}}, "along [-101]": {"carried_in_r²SCAN_by": "Ca in place of Cu, with one Cu vacancy", "activation_energy_eV": {"r²SCAN": 1.06, "PBEsol": 1.1, "RPBE": 0.93}}, "along [1-21]": {"carried_in_r²SCAN_by": "Ca in place of Cu, with one Cu vacancy", "activation_energy_eV": {"r²SCAN": 1.06, "PBEsol": 1.1, "RPBE": 0.93}}, "segregation_energy_eV_negative_if_bound": {"r²SCAN": -2.3, "PBEsol": -2.05, "RPBE": -2.38}, "easiest_top_over_the_lowest_state_in_the_perfect_crystal_eV": {"r²SCAN": -1.24, "PBEsol": -0.95, "RPBE": -1.45}, "easiest_direction_less_the_perfect_crystal_eV": {"r²SCAN": -0.29, "PBEsol": -0.38, "RPBE": -0.22}, "agreement": "The methods agree on the sign. In r²SCAN, PBEsol and RPBE the activation energy is lower along the interface. They span 0.16 eV, or 42% of the largest.", "with_the_segregation_energy_counted": {"about": "That difference plus the segregation energy is the change in the activation energy of the flux of Ca, while it's dilute and in equilibrium with the perfect crystal. A strongly bound one soon fills its sites, and then gains less.", "easiest_direction_less_the_perfect_crystal_eV": {"r²SCAN": -2.59, "PBEsol": -2.43, "RPBE": -2.6}, "agreement": "The methods agree on the sign. In r²SCAN, PBEsol and RPBE that flux has a lower activation energy along the interface. They span 0.17 eV, or 7% of the largest."}, "log10_rates": {"about": "The common logarithm of (kT/h) exp(−E/kT), per second, with that activation energy as E. The prefactor is assumed, and entropies and correlation are left out, so it may be off by a few powers of ten.", "at_100_C": {"easiest direction": {"r²SCAN": -1.4, "PBEsol": -2.0, "RPBE": 0.3, "spread": 2.3}, "perfect crystal": {"r²SCAN": -5.3, "PBEsol": -7.0, "RPBE": -2.8, "spread": 4.2}}, "at_400_C": {"easiest direction": {"r²SCAN": 5.2, "PBEsol": 4.9, "RPBE": 6.2, "spread": 1.3}, "perfect crystal": {"r²SCAN": 3.0, "PBEsol": 2.1, "RPBE": 4.5, "spread": 2.4}}}}, "structures": {"of": "Ca in place of Cu, with one Cu vacancy, at the interface, relaxed in r²SCAN", "cell_A": [[7.5849, 4.3791, 0.0], [-7.5849, 4.3791, 0.0], [0.0, 0.0, 22.9093]], "interface_at_z_A": 11.45, "symbols": "Ti Ti Ti N N N Ti Ti Ti N N N Ti Ti Ti N N N Cu Cu Cu Cu Cu Cu Cu Cu Cu Cu Cu Cu N N N Ti Ti Ti N N N Ti Ti Ti N N N N N N Ti Ti Ti N N N Ti Ti Ti N N N N N N Ti Ti Ti N N N Ti Ti Ti N N N Cu Cu Cu Cu Cu Cu Cu Cu Cu Cu Cu Cu Cu Cu Cu Cu Cu Cu Cu Cu Cu Cu Cu Cu Cu Cu Cu Cu Cu Cu Cu Cu Cu Cu Cu Cu Cu Cu Cu Cu Cu Cu Cu Cu Cu Cu Cu Cu Cu Cu Cu Cu Cu Cu Cu Cu Cu Cu Cu Cu Cu Cu Cu Cu Cu Cu Cu Cu Cu Cu Ca", "lowest_form_A": [[1.69, 2.92, 18.44], [1.68, 0.01, 18.44], [4.21, 1.46, 18.44], [-0.0, 2.92, 19.38], [5.05, 0.01, 19.52], [2.52, 1.47, 19.52], [-0.84, 7.3, 18.44], [-0.85, 4.39, 18.44], [1.68, 5.84, 18.44], [-2.53, 7.3, 19.38], [2.52, 4.38, 19.52], [-0.0, 5.84, 19.52], [4.22, 7.3, 18.44], [4.21, 4.39, 18.44], [6.73, 5.84, 18.44], [2.52, 7.3, 19.38], [7.58, 4.38, 19.52], [5.05, 5.84, 19.52], [-0.0, 2.92, 21.28], [1.27, 0.71, 21.13], [3.8, 0.76, 21.13], [2.5, 2.93, 21.13], [-2.53, 7.3, 21.28], [-1.26, 5.09, 21.13], [1.27, 5.14, 21.13], [-0.03, 7.31, 21.13], [2.52, 7.3, 21.28], [3.8, 5.09, 21.13], [6.33, 5.14, 21.13], [5.03, 7.31, 21.13], [0.06, 2.95, 12.3], [5.07, 0.02, 12.29], [2.58, 1.47, 12.31], [3.4, 0.03, 13.38], [0.88, 1.47, 13.35], [3.42, 2.94, 13.42], [1.7, 0.02, 14.67], [4.24, 1.47, 14.68], [1.7, 2.94, 14.67], [2.54, 1.48, 15.91], [0.02, 2.93, 15.89], [5.08, 0.02, 15.89], [0.85, 1.47, 17.12], [3.38, 2.93, 17.13], [3.38, 0.01, 17.12], [-2.51, 7.34, 12.38], [2.59, 4.42, 12.35], [0.03, 5.86, 12.31], [0.87, 4.43, 13.36], [-1.66, 5.86, 13.29], [0.86, 7.33, 13.28], [-0.82, 4.4, 14.65], [1.7, 5.86, 14.67], [-0.82, 7.32, 14.67], [0.01, 5.86, 15.89], [-2.52, 7.31, 15.91], [2.54, 4.39, 15.91], [-1.67, 5.85, 17.12], [0.85, 7.31, 17.12], [0.85, 4.4, 17.12], [2.57, 7.33, 12.38], [7.59, 4.42, 12.31], [5.09, 5.84, 12.29], [5.93, 4.4, 13.38], [3.4, 5.86, 13.36], [5.95, 7.32, 13.31], [4.24, 4.41, 14.69], [6.76, 5.87, 14.66], [4.25, 7.32, 14.67], [5.07, 5.86, 15.9], [2.54, 7.32, 15.89], [7.6, 4.4, 15.89], [3.38, 5.86, 17.12], [5.91, 7.31, 17.12], [5.91, 4.39, 17.12], [1.21, 2.15, 0.3], [2.47, -0.02, 0.31], [4.99, -0.03, 0.26], [3.72, 2.16, 0.3], [2.41, 1.4, 2.36], [1.15, 3.58, 2.34], [-1.39, 3.59, 2.34], [-0.12, 1.38, 2.34], [1.09, 0.61, 4.38], [-0.18, 2.82, 4.37], [2.36, 2.82, 4.39], [3.61, 0.64, 4.4], [2.3, -0.16, 6.45], [1.04, 2.02, 6.39], [3.56, 2.07, 6.46], [4.8, -0.12, 6.45], [0.9, 3.48, 8.31], [2.22, 1.28, 8.49], [-0.28, 1.29, 8.5], [-1.59, 3.51, 8.46], [3.34, 0.63, 10.61], [0.79, 0.37, 10.53], [-0.61, 2.68, 10.46], [-1.32, 6.53, 0.31], [-0.06, 4.36, 0.31], [2.47, 4.35, 0.26], [1.19, 6.54, 0.3], [-0.12, 5.77, 2.36], [-1.38, 7.96, 2.36], [-3.91, 7.97, 2.35], [-2.66, 5.78, 2.34], [-1.46, 5.02, 4.38], [-2.7, 7.21, 4.41], [-0.17, 7.19, 4.41], [1.1, 5.0, 4.4], [-0.27, 4.27, 6.38], [-1.5, 6.44, 6.47], [1.04, 6.41, 6.47], [2.32, 4.25, 6.45], [-1.48, 7.85, 8.57], [-0.29, 5.61, 8.52], [-2.85, 5.7, 8.52], [-4.04, 7.9, 8.51], [-0.2, 6.8, 10.61], [-1.7, 4.9, 10.54], [-2.78, 7.13, 10.51], [3.74, 6.53, 0.31], [5.0, 4.36, 0.31], [7.52, 4.35, 0.26], [6.24, 6.54, 0.3], [4.94, 5.77, 2.37], [3.68, 7.96, 2.35], [1.14, 7.96, 2.35], [2.41, 5.76, 2.35], [3.63, 5.01, 4.43], [2.36, 7.18, 4.41], [4.88, 7.2, 4.41], [6.16, 5.01, 4.41], [4.86, 4.26, 6.49], [3.58, 6.44, 6.51], [6.09, 6.43, 6.46], [7.37, 4.23, 6.46], [3.51, 7.88, 8.57], [4.79, 5.69, 8.62], [2.24, 5.62, 8.56], [1.0, 7.8, 8.51], [4.64, 7.19, 10.74], [5.98, 4.86, 10.66], [3.56, 5.04, 10.65], [2.21, 7.1, 10.52], [1.86, 3.04, 10.76]], "top_of_the_easiest_route_A": [[1.69, 2.92, 18.44], [1.68, 0.01, 18.44], [4.21, 1.46, 18.44], [-0.0, 2.92, 19.38], [5.05, 0.01, 19.52], [2.52, 1.47, 19.52], [-0.84, 7.3, 18.44], [-0.85, 4.39, 18.44], [1.68, 5.84, 18.44], [-2.53, 7.3, 19.38], [2.52, 4.38, 19.52], [-0.0, 5.84, 19.52], [4.22, 7.3, 18.44], [4.21, 4.39, 18.44], [6.73, 5.84, 18.44], [2.52, 7.3, 19.38], [7.58, 4.38, 19.52], [5.05, 5.84, 19.52], [-0.0, 2.92, 21.28], [1.27, 0.71, 21.13], [3.8, 0.76, 21.13], [2.5, 2.93, 21.13], [-2.53, 7.3, 21.28], [-1.26, 5.09, 21.13], [1.27, 5.14, 21.13], [-0.03, 7.31, 21.13], [2.52, 7.3, 21.28], [3.8, 5.09, 21.13], [6.33, 5.14, 21.13], [5.03, 7.31, 21.13], [0.02, 2.9, 12.3], [5.05, 0.01, 12.32], [2.56, 1.43, 12.35], [3.38, 0.01, 13.4], [0.85, 1.44, 13.37], [3.38, 2.93, 13.4], [1.69, -0.0, 14.68], [4.22, 1.46, 14.68], [1.68, 2.92, 14.68], [2.52, 1.46, 15.91], [-0.0, 2.92, 15.9], [5.06, 0.0, 15.89], [0.84, 1.46, 17.13], [3.37, 2.92, 17.13], [3.37, 0.0, 17.12], [-2.55, 7.33, 12.35], [2.49, 4.38, 12.32], [0.01, 5.83, 12.32], [0.83, 4.38, 13.37], [-1.69, 5.85, 13.3], [0.85, 7.31, 13.32], [-0.85, 4.38, 14.66], [1.68, 5.84, 14.67], [-0.84, 7.3, 14.67], [-0.01, 5.85, 15.89], [-2.53, 7.3, 15.9], [2.52, 4.38, 15.9], [-1.69, 5.84, 17.12], [0.84, 7.3, 17.12], [0.84, 4.39, 17.12], [2.54, 7.3, 12.34], [7.58, 4.39, 12.35], [5.05, 5.84, 12.3], [5.9, 4.39, 13.37], [3.36, 5.83, 13.32], [5.92, 7.3, 13.31], [4.2, 4.39, 14.67], [6.74, 5.85, 14.67], [4.22, 7.29, 14.67], [5.05, 5.84, 15.89], [2.52, 7.3, 15.9], [7.58, 4.38, 15.9], [3.37, 5.84, 17.12], [5.89, 7.3, 17.12], [5.9, 4.38, 17.12], [1.26, 2.19, 0.3], [2.53, 0.02, 0.3], [5.05, 0.01, 0.26], [3.77, 2.2, 0.3], [2.52, 1.48, 2.35], [1.26, 3.67, 2.33], [-1.28, 3.67, 2.33], [-0.01, 1.47, 2.33], [1.25, 0.75, 4.38], [-0.01, 2.94, 4.36], [2.53, 2.95, 4.38], [3.78, 0.76, 4.39], [2.52, 0.01, 6.42], [1.26, 2.22, 6.39], [3.79, 2.24, 6.43], [5.02, 0.04, 6.43], [1.24, 3.75, 8.34], [2.53, 1.46, 8.43], [0.01, 1.54, 8.42], [-1.27, 3.68, 8.42], [3.41, 0.62, 10.66], [0.28, 0.35, 10.47], [-0.82, 2.53, 10.52], [-1.26, 6.57, 0.3], [-0.0, 4.4, 0.3], [2.52, 4.39, 0.26], [1.25, 6.58, 0.3], [-0.0, 5.85, 2.36], [-1.26, 8.04, 2.34], [-3.8, 8.05, 2.35], [-2.54, 5.86, 2.34], [-1.29, 5.14, 4.38], [-2.52, 7.33, 4.41], [-0.0, 7.31, 4.4], [1.27, 5.13, 4.39], [-0.04, 4.43, 6.38], [-1.26, 6.61, 6.49], [1.26, 6.57, 6.47], [2.56, 4.43, 6.44], [-1.29, 8.05, 8.62], [-0.0, 5.81, 8.58], [-2.57, 5.84, 8.46], [-3.8, 8.08, 8.53], [-0.43, 6.85, 10.68], [-1.76, 4.75, 10.53], [-2.82, 6.99, 10.49], [3.79, 6.57, 0.3], [5.06, 4.4, 0.3], [7.58, 4.39, 0.26], [6.3, 6.58, 0.3], [5.05, 5.86, 2.36], [3.78, 8.05, 2.34], [1.26, 8.04, 2.34], [2.53, 5.85, 2.35], [3.8, 5.14, 4.42], [2.52, 7.31, 4.4], [5.04, 7.33, 4.39], [6.32, 5.13, 4.38], [5.07, 4.42, 6.49], [3.78, 6.61, 6.5], [6.3, 6.6, 6.4], [7.56, 4.4, 6.42], [3.76, 8.06, 8.59], [5.07, 5.91, 8.53], [2.54, 5.85, 8.64], [1.19, 8.07, 8.41], [4.34, 6.97, 10.75], [5.4, 4.82, 10.63], [1.36, 5.29, 10.79], [2.05, 7.47, 10.47], [1.86, 2.81, 10.75]]}, "notes_on_the_results": {"doubts": ["For Ca on a site, at the interface: in its lowest form the two sides have sheared by 0.5 Å, which one defect couldn't do to a wide interface, so its energy depends on the cell's coverage.", "For Ca in place of Cu, with one Cu vacancy, at the interface: in its lowest form the two sides have sheared by 0.4 Å, which one defect couldn't do to a wide interface, so its energy depends on the cell's coverage."]}, "run_times": ["search for forms and paths on the learned potential PET-MAD, 14 runs (107 to 147 atoms): 2 to 3,245 s each on 8 vCPUs (AMD EPYC, Intel Xeon).", "search for forms and paths on the learned potential PET-MAD, 2 runs (146 to 148 atoms): 1,738 to 4,025 s each on 16 vCPUs (AMD EPYC).", "force constants on the learned potential PET-MAD, from which DFT's optimiser starts, 7 runs (146 to 147 atoms): 57 to 205 s each on 8 vCPUs (AMD EPYC, Intel Xeon).", "r²SCAN relaxations of forms, paths and saddles in the DFT code, 7 runs (146 to 147 atoms): 16 to 255 s each on one H100.", "r²SCAN single point, with a search for lower electronic states, in the DFT code, 12 runs (107 to 147 atoms): 39 to 52 s each on one H100.", "PBEsol stresses of the perfect crystal, for its lattice, in the DFT code (1 atoms): 4 s on 16 vCPUs (AMD EPYC).", "PBEsol single point, with a search for lower electronic states, in the DFT code, 9 runs (107 to 147 atoms): 24 to 33 s each on one H100.", "RPBE stresses of the perfect crystal, for its lattice, in the DFT code (1 atoms): 5 s on 16 vCPUs (AMD EPYC).", "RPBE single point, with a search for lower electronic states, in the DFT code, 9 runs (107 to 147 atoms): 25 to 44 s each on one H100.", "r²SCAN relaxations of forms, paths and saddles in the DFT code, 4 runs (107 to 108 atoms): 323 to 667 s each on 8 vCPUs (AMD EPYC 9755)."]}